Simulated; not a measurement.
{"formula": "RbInSn2Cl6", "space_group": "C2/c", "property": "Mössbauer parameters", "of": {"nucleus": "119Sn"}, "method": {"name": "r²SCAN+rVV10", "program": "dft", "known_error": "In our tests its isomer shifts missed 27 measured ones by 0.12 mm/s on average, and its splittings were typically a quarter off, and too large for tin(II)."}, "notes": ["The parameters are for atoms at rest. Velocities are for the γ ray of 23.87 keV. The splitting has the sign of eQVzz, for the excited level's tabulated quadrupole moment Q of −132 mb (Stone, IAEA, INDC(NDS)-0833, 2021).", "The isomer shift is against CaSnO₃ or SnO₂, from the density at the nucleus by a straight line that is fitted to the measured shifts of 27 sites. How well it ranks similar crystals hasn't been tested.", "Spin–orbit coupling is left out, which can move the gradients at and beside In and Sn. In our tests it moved some heavy elements' by next to nothing, and Bi's in Bi₂Se₃ by over half.", "The remaining notes are on the crystal's structure and ground state.", "The gap of a halide in r²SCAN+rVV10 is typically 25 to 35% too narrow, by our tests."], "caution": "The crystal's structure or ground state is in some doubt; see the notes after the results.", "values": {"sites": {"Sn": {"isomer_shift_mm_per_s": 3.49, "quadrupole_splitting_mm_per_s": 1.3, "Vzz_1e21_V_per_m2": -15.7, "asymmetry": 0.14, "Vzz_axis": "at 42° to its shortest bond (to Cl)"}}}, "structure": {"cell": {"a": 14.291, "b": 9.664, "c": 11.079, "beta": 125.31}, "sites": [["Rb", "4e", 0, 0.2008, 0.25], ["In", "4e", 0, 0.6964, 0.25], ["Sn", "8f", 0.2081, 0.5184, 0.2078], ["Cl", "8f", 0.0947, 0.0751, 0.6846], ["Cl", "8f", 0.1266, 0.2816, 0.0877], ["Cl", "8f", 0.2216, 0.4294, 0.4361]], "relaxed_in": "r²SCAN+rVV10", "starting_structure": "a calculated one from the Alexandria database"}, "ground_state": {"method": "r²SCAN+rVV10", "program": "dft", "energy_above_hull_meV_per_atom": 71, "magnetic_order": "none"}, "notes_on_the_results": {"notes": ["By Löwdin's projections, Sn's valence shell holds 1.80 s and 1.52 p electrons, of which the p orbital along the axis of Vzz holds 0.63 electrons, and the two across it 0.45 each on average. These counts move charge from anions to cations, so they compare only between sites with like neighbours, and to about 0.03 electron. In our tests an imbalance of under 0.2 electron followed the gradient poorly. In a few test crystals an s electron was worth about +3.6 mm/s of shift, and a p electron −0.4.", "The remaining notes are on the crystal's structure and ground state.", "The crystal's relaxation moved far from the starting structure."]}, "run_times": {"this_property": ["r²SCAN+rVV10 single point with electric field gradients (20 atoms, 60 k-points): 19 s on 16 vCPUs (Intel Xeon).", "r²SCAN+rVV10 single point (20 atoms, 60 k-points): 35 s on 16 vCPUs (Intel Xeon).", "Together these used 14 vCPU-minutes."]}}